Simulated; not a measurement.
{"formula": "C16H20N2O", "space_group": "C2", "property": "refractive index and optical absorption", "method": {"name": "r²SCAN+rVV10 by independent particles, moved to HSE06's gap, without excitons, local fields, phonons or spin–orbit coupling", "program": "dft", "known_error": "In our tests on three crystals of molecules or rare-gas atoms the refractive index was 6 to 9% too high, partly because their relaxed cells are denser than the measured ones."}, "notes": ["The onsets rest on HSE06's gap, which is too narrow in such crystals, and leave out excitons, which lower a real edge and so take back much of that error, or reverse it. In our two tests, that gap lay 0.3 and 0.4 eV above the measured edge of absorption.", "Coordinates of k are in the reciprocal axes of the conventional cell.", "The remaining notes are on the crystal's structure and ground state.", "In a crystal of molecules, the gap in r²SCAN+rVV10 was typically 35 to 45% narrower than by G₀W₀ in our tests."], "caution": "The crystal's structure or ground state is in some doubt; see the notes after the results.", "values": {"refractive_index_at_long_wavelengths": 1.68, "electronic_permittivity": 2.83, "refractive_index_at_589_nm": 1.71, "refractive_index_at_589_nm_by_polarisation": {"perpendicular to the bc plane": 1.71, "along b": 1.71, "along c": 1.72}, "birefringence_at_long_wavelengths": 0.011, "birefringence_at_589_nm": 0.012, "abbe_number": 31, "onset_of_direct_absorption_at_1_per_μm_eV": 4.86, "onset_above_band_gap_eV": 0.36, "onset_of_direct_absorption_at_10_per_μm_eV": 5.41, "direct_absorption_at_589_nm_per_μm": 0, "efficiency_of_an_ideal_solar_cell_0.5_μm_thick_by_direct_absorption_percent": 0.0}, "structure": {"cell": {"a": 19.794, "b": 4.815, "c": 16.442, "beta": 117.28}, "sites": [["C", "4c", 0.0014, 0.0129, 0.2569], ["C", "4c", -0.0036, 0.7644, 0.1384], ["C", "4c", 0.0315, 1, 0.84], ["C", "4c", 0.0482, 0.785, 0.2919], ["C", "4c", 0.0672, 0.7913, 0.4531], ["C", "4c", 0.099, 0.7014, 0.3886], ["C", "4c", 0.1311, 0.2978, 0.0716], ["C", "4c", 0.1474, 0.2751, 0.6961], ["C", "4c", 0.1609, 0.1021, 0.141], ["C", "4c", 0.1794, 0.8221, 0.4211], ["C", "4c", 0.1783, 0.4356, 0.0428], ["C", "4c", 0.2146, 0.6761, 0.8462], ["C", "4c", 0.2145, 0.7111, 0.3634], ["C", "4c", 0.2327, 0.3227, 0.7415], ["C", "4c", 0.2385, 0.039, 0.1832], ["C", "4c", 0.2446, 0.8737, 0.9158], ["H", "4c", 0.0141, 0.6781, 0.9268], ["H", "4c", 0.008, 0.1715, 0.7031], ["H", "4c", 0.0106, 0.7046, 0.4318], ["H", "4c", 0.0626, 0.0175, 0.4546], ["H", "4c", 0.0712, 0.145, 0.8884], ["H", "4c", 0.0725, 0.457, 0.2242], ["H", "4c", 0.0705, 0.3406, 0.0394], ["H", "4c", 0.1046, 0.7223, 0.5228], ["H", "4c", 0.1045, 0.4746, 0.3909], ["H", "4c", 0.1301, 0.197, 0.746], ["H", "4c", 0.1161, 0.4665, 0.6661], ["H", "4c", 0.1321, 0.1198, 0.6422], ["H", "4c", 0.1236, -0.004, 0.1629], ["H", "4c", 0.1553, 0.5899, 0.9889], ["H", "4c", 0.1541, 0.6332, 0.8149], ["H", "4c", 0.1762, 0.0487, 0.4176], ["H", "4c", 0.2151, 0.7629, 0.4924], ["H", "4c", 0.2075, 0.9809, 0.9376], ["H", "4c", 0.2346, 0.1044, 0.3347], ["H", "4c", 0.2605, 0.125, 0.771], ["O", "4c", 0.2158, 0.4574, 0.3508], ["N", "4c", 0.045, 0.6382, 0.2188], ["N", "4c", 0.241, 0.8987, 0.3253]], "relaxed_in": "r²SCAN+rVV10", "starting_structure": "a measured one from the Crystallography Open Database"}, "ground_state": {"method": "r²SCAN+rVV10", "program": "dft", "energy_above_hull_meV_per_atom": 127, "magnetic_order": "none"}, "notes_on_the_results": {"notes": ["Every transition is moved up by 0.83 eV, which makes the least direct gap 4.51 eV, as in HSE06. That is also its band gap, to within 0.02 eV.", "The transition across r²SCAN+rVV10's least direct gap, at the zone-boundary point k = (1, 0, −0.5), is weak: its Kane energy 2|p|²/m is 0.07 eV, as a mean over polarisations. That is summed over the 2 transitions within about 0.03 eV of the lowest. The first transition at that point whose mean Kane energy is 1 eV or more lies 1.18 eV higher.", "Direct absorption that is under 1 per μm, but can still matter in a thick piece, begins at the least direct gap of 4.51 eV.", "Some polarisation reaches 1 per μm at 4.51 eV, and each has done so by 5.18 eV. But they don't all reach it at once until 5.38 eV.", "Up to 12 eV, the mean ε₂, smoothed by 0.1 eV, has a peak of 4.2 at 6.1 eV.", "The remaining notes are on the crystal's structure and ground state.", "The crystal's relaxation moved far from the starting structure.", "Its volume ends 6% smaller than in the measured structure from which it began. The calculation leaves out thermal and zero-point expansion."]}, "run_times": {"this_property": ["HSE06 single point with band energies (78 atoms, 12 k-points, bands at 4 k-points): 63 s on 32 vCPUs (AMD EPYC).", "r²SCAN+rVV10 single point with independent-particle optics (78 atoms, 36 k-points, 277 bands, k·p interpolation between the k-points): 1.7 min on 16 vCPUs (Intel Xeon).", "r²SCAN+rVV10 single point with independent-particle optics (78 atoms, 36 k-points, 1 k-point for the optics, 114 empty bands): 59 s on 16 vCPUs (AMD EPYC).", "Together these used 77 vCPU-minutes."]}}